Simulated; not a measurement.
{"formula": "HfGeTe", "space_group": "P4/nmm", "property": "Seebeck coefficient against doping and temperature", "of": {"carriers": "holes"}, "method": {"name": "Boltzmann equation at a constant relaxation time, on HSE06's bands with spin–orbit coupling, as our own script fitted them to its levels and r²SCAN's", "program": "The DFT code and BoltzTraP2 26.3.1", "known_error": "In our tests on five undoped semimetals at 300 K, it had the wrong sign in two, and missed the measured coefficients by 8 to 79 μV/K, while it gave another, Fe₂VAl, a false gap of about 1 eV. In later tests with the DFT code on ScAs and WSi₂, whose bands overlap by over 1 eV, it had the right signs, and missed their small coefficients by up to 7 μV/K. Our only test on a doped crystal whose bands overlap by over 0.1 eV in r²SCAN was Cu₃SbSe₄, which is really a semiconductor, and there it missed measured coefficients by up to 370 μV/K. Our checks add no k-points between the lines that a note describes, so a value can occasionally be off by several times what they show, above all where many bands cross near an edge, as in a supercell."}, "notes": ["Each mass is that of one parabolic band with as many holes and the same conductivity or Seebeck coefficient. Those are of the holes alone, and count the undoped crystal's own among them.", "The values without an axis are for grains of all orientations side by side.", "While one sign of carrier conducts, the coefficient depends on how the relaxation time changes with energy, and not on its length. The second set of values has scattering in proportion to the density of states, which in doped crystals missed measurements by more, nearly always falling short, and sometimes had the wrong sign. Among undoped semimetals it had the measured sign in CoSi, NbP, NbAs, TaAs and ScAs, but on r²SCAN's bands not in Fe₂VAl.", "Doping only moves the Fermi level in the static crystal's bands, which is crude at 10²¹ per cm³. Phonon drag and polarons are left out, and whether the crystal can be so doped or so heated isn't calculated."], "caution": "Some of these results are doubtful; see the notes after them.", "values": {"net_doping_per_cm3": [1e+18, 1e+19, 1e+20, 1e+21], "seebeck_coefficient_microvolt_per_K": {"300 K": [-2, -2, -3, -7], "600 K": [-4, -4, -4, 1], "900 K": [-1, -1, -1, 10]}, "seebeck_coefficient_with_scattering_by_density_of_states_microvolt_per_K": {"300 K": [6, 5, 5, 11], "600 K": [11, 11, 11, 15], "900 K": [17, 17, 17, 17]}, "seebeck_coefficient_by_axis_microvolt_per_K": {"a": {"300 K": [-2, -2, -2, -6], "600 K": [-3, -3, -4, 1], "900 K": [0, 0, 0, 10]}, "c": {"300 K": [-12, -12, -12, -16], "600 K": [-22, -22, -23, -15], "900 K": [-28, -28, -28, -12]}}, "conductivity_over_relaxation_time_1e18_per_ohm_m_s": {"300 K": [270, 270, 260, 240], "600 K": [260, 260, 260, 250], "900 K": [260, 260, 260, 260]}, "conductivity_over_relaxation_time_by_axis_1e18_per_ohm_m_s": {"a": {"300 K": [380, 380, 380, 340], "600 K": [380, 380, 380, 360], "900 K": [370, 370, 370, 370]}, "c": {"300 K": [33, 33, 33, 25], "600 K": [33, 33, 33, 26], "900 K": [34, 33, 33, 28]}}, "undoped_seebeck_coefficient_microvolt_per_K": {"300 K": -2, "600 K": -4, "900 K": -1}, "undoped_seebeck_coefficient_with_scattering_by_density_of_states_microvolt_per_K": {"300 K": 6, "600 K": 11, "900 K": 17}, "undoped_seebeck_coefficient_by_axis_microvolt_per_K": {"a": {"300 K": -2, "600 K": -3, "900 K": 0}, "c": {"300 K": -12, "600 K": -22, "900 K": -28}}, "undoped_conductivity_over_relaxation_time_1e18_per_ohm_m_s": {"300 K": 270, "600 K": 260, "900 K": 260}, "undoped_conductivity_over_relaxation_time_by_axis_1e18_per_ohm_m_s": {"a": {"300 K": 380, "600 K": 380, "900 K": 370}, "c": {"300 K": 33, "600 K": 33, "900 K": 34}}, "undoped_carriers_of_each_sign_per_cm3": {"300 K": 7e+20, "600 K": 7.2e+20, "900 K": 7.7e+20}, "fermi_level_below_the_valence_band_top_eV": {"300 K": [0.39, 0.39, 0.4, 0.54], "600 K": [0.39, 0.4, 0.41, 0.54], "900 K": [0.4, 0.4, 0.41, 0.55]}, "conductivity_mass_in_electron_masses": {"300 K": [0.14, 0.14, 0.14, 0.17], "600 K": [0.14, 0.14, 0.14, 0.17], "900 K": [0.15, 0.15, 0.15, 0.17]}, "seebeck_mass_in_electron_masses": {"300 K": [0.42, 0.42, 0.43, 0.56], "600 K": [0.46, 0.46, 0.47, 0.62], "900 K": [0.51, 0.51, 0.52, 0.65]}, "highest_power_factor_over_relaxation_time_1e10_W_per_m_K2_s": {"600 K": null, "900 K": 2.4}, "doping_at_that_power_factor_per_cm3": {"600 K": null, "900 K": 1e+21}, "seebeck_coefficient_at_that_power_factor_microvolt_per_K": {"600 K": null, "900 K": 10}, "overlap_of_these_bands_eV": 0.67}, "structure": {"origin_choice": 2, "cell": {"a": 3.721, "c": 9.908}, "sites": [["Hf", "2c", 0.25, 0.25, 0.214], ["Ge", "2a", 0.75, 0.25, 0], ["Te", "2c", 0.25, 0.25, 0.6526]], "relaxed_in": "r²SCAN+rVV10", "starting_structure": "a calculated one from the Materials Project"}, "ground_state": {"method": "r²SCAN+rVV10", "program": "dft", "energy_above_hull_meV_per_atom": 0, "magnetic_order": "none"}, "notes_on_the_results": {"notes": ["The bands are r²SCAN's, corrected by a fit to HSE06's own levels at 40 k-points. Near the edges the fit misses a point that is left out of it by about 3 meV, on average.", "The bands have an overlap of 0.67 eV. A narrow gap or an overlap can change much with the method, and these results with it.", "Within 0.3 eV of their top, the valence bands have maxima at a point near k = (0.18, 0.18, 0.22) (4 valleys). Here k is in the reciprocal axes of the conventional cell. Valleys with a barrier of under 15 meV between them count as one. Where two bands cross, the interpolation can make the crossing look like a valley.", "The sums count the calculated bands' states within 1.2 eV of the band edges, with BoltzTraP2's limit on the Fermi function's argument (fd._FD_XMAX) set to 60. For the second set, our script finds the mean squared velocity at each energy in bins of 0.005 meV, on up to eight randomly shifted k-meshes.", "BoltzTraP2 interpolated the bands from 1,499 k-points that symmetry leaves distinct, and misses further points near the edges by about 3 meV. The crystal's lattice planes lie up to 9.9 Å apart, so each k-point near a band edge was put on a line of 12 across the zone, at right angles to those planes. As a check, the sums were repeated with lines of half as many, and with a Fourier series that is smoother from one line to the next, and on a coarser mesh of the interpolated bands, each time with other random shifts. That changes the given tables of Seebeck coefficients and conductivities by 3% or less, with a coefficient's size taken as at least 86 μV/K and at most 500. Any that it changes by over 5%, or doesn't give, is null, as is an axis's coefficient wherever its conductivity is. So is any mass or power factor that rests on one, or itself changes by over 10%, or whose best doping isn't settled.", "If the real crystal has a gap, even HSE06 may leave it too narrow or closed, since the structure was relaxed without one, which can move the bonds that set it.", "The undoped crystal's own electrons and holes change the coefficient by 10 μV/K or more up to 10²¹ per cm³ at 300 K, up to 10²¹ at 600 K and up to 10²¹ at 900 K, and the second set's often at heavier doping and lower temperature too. Those values, of which some even have their sign reversed, hang on the overlap, and on giving electrons and holes the same relaxation time.", "The undoped values hang on the overlap, and the coefficient above all on the assumption that electrons and holes have the same relaxation time. At 300, 600 and 900 K the two sets disagree even in its sign, so the bands alone don't settle it.", "The highest power factor is sought among the dopings of 10¹⁷ to 10²¹ per cm³ that give the coefficient the carriers' own sign, and leave the Fermi level within 0.5 eV of the overlap. At 900 K it is still rising at one of those limits. At 300 K there is no such doping. At 900 K its coefficient is under 100 μV/K in size, so the carriers' own conduction of heat would leave a poor thermoelectric."]}, "run_times": {"this_property": ["r²SCAN single point, 2 runs (6 atoms): 7 s (72 k-points) and 16 s (845 k-points) on 4 vCPUs (AMD EPYC).", "r²SCAN single point with band energies, 3 runs (6 atoms, 324 k-points): from 10 s (bands at 32 k-points) to 15 s (bands at 164 k-points) on 4 vCPUs (AMD EPYC), summing to 36 s.", "r²SCAN single point with band energies (6 atoms, 324 k-points, bands at 495 k-points): 10 s on 16 vCPUs (AMD EPYC).", "r²SCAN+SOC single point with band energies, 8 runs (6 atoms, 384 k-points): from 10 s (bands at 13 k-points) to 28 s (bands at 130 k-points) on 16 vCPUs (AMD EPYC), summing to 2.7 min.", "Gaussian-process model of a hybrid's correction to the bands, 3 runs: 2 s each on 4 vCPUs (AMD EPYC), summing to 6 s.", "HSE06+SOC single point with band energies, 2 runs (6 atoms, 36 k-points, light settings): 50 s (bands at 12 k-points) and 55 s (bands at 18 k-points) on 16 vCPUs (AMD EPYC).", "r²SCAN+SOC single point with band energies, 7 runs (6 atoms, 384 k-points): from 41 s (bands at 122 k-points) to 51 s (bands at 123 k-points) on 16 vCPUs (Intel Xeon), summing to 5.4 min.", "BoltzTraP2, band interpolation and Boltzmann transport, 4 runs (6 atoms, 7 bands): from 33 s to 91 s (both of those: 1,499 irreducible k-points) on 4 vCPUs (AMD EPYC), summing to 4.1 min.", "BoltzTraP2, band interpolation and search for valleys (6 atoms, 7 bands, 647 irreducible k-points): 20 s on 4 vCPUs (AMD EPYC).", "Together these used 3.0 vCPU-hours."]}}